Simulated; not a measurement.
{"formula": "Hf2Ni", "space_group": "I4/mcm", "property": "phonon-limited electrical resistivity", "method": {"name": "Harmonic phonons and their coupling to the electrons by linear response in PBEsol, with spin–orbit coupling, and then the Boltzmann equation, whose result our own script scales to the converged plasma energy", "program": "dft", "known_error": "In our tests on 16 heavy metals it gave 0.6 to 1.3 times the measured resistivities, and typically 0.85 times."}, "notes": ["The mesh of phonons stands for a supercell 15 Å wide. The electrons' smearing of 0.4 eV, with which the phonons were calculated, can hide a weak charge-density wave. For the sums over the Fermi surface, the phonons and their coupling were interpolated onto a much denser mesh.", "The resistivity that is given without an axis is the inverse of the conductivity's mean over directions, the mean free path is a mean too, and the plasma energy a root mean square.", "In our tests on 19 superconductors, which were without spin–orbit coupling, λ in PBEsol missed the value inferred from experiment by a factor of 1.4 on average.", "It's in PBEsol since we don't run r²SCAN's linear response with spin–orbit coupling."], "caution": "Some of these results are doubtful; see the notes after them.", "values": {"resistivity_300K_microohm_cm": 160, "resistivity_by_axis_300K_microohm_cm": {"a": 200, "c": 120}, "resistivity_rise_300K_percent_per_K": 0.35, "resistivity_77K_microohm_cm": 32, "resistivity_of_8nm_wire_along_best_of_three_axes_300K_microohm_cm": 140, "current_weighted_mean_free_path_300K_nm": 2.1, "drude_lifetime_300K_fs": 12, "electronic_thermal_conductivity_by_wiedemann_franz_300K_W_per_m_K": 4.5, "plasma_energy_eV": 1.6, "plasma_energy_by_axis_eV": {"a": 1.5, "c": 1.8}, "root_mean_square_fermi_speed_1e6_m_per_s": 0.16, "states_of_both_spins_at_fermi_level_per_eV_per_atom": 0.67, "electron_phonon_coupling_lambda": 0.44, "transport_electron_phonon_coupling": 0.43, "phonon_energy_below_which_half_of_the_transport_coupling_lies_meV": 11, "phonon_energy_below_which_half_of_the_resistivity_at_77K_lies_meV": 10}, "structure": {"cell": {"a": 6.377, "c": 5.23}, "sites": [["Hf", "8h", 0.165, 0.665, 0], ["Ni", "4a", 0, 0, 0.25]], "relaxed_in": "r²SCAN", "starting_structure": "a measured one from the Crystallography Open Database"}, "ground_state": {"method": "r²SCAN", "program": "dft", "energy_above_hull_meV_per_atom": 13, "magnetic_order": "none"}, "notes_on_the_results": {"notes": ["The values aren't for the structure given, but for the one to which it relaxes again in PBEsol without spin–orbit coupling, where its volume is 2.6% smaller.", "In μΩ cm, the resistivity is 1207 times the transport coupling, λ_tr, over the square of the plasma energy in eV, times 0.98 for how fully 300 K excites the phonons, and times 0.80 for the rest: the current favours the states that scatter least, and the bands change within kT of the Fermi level. The rise with temperature and the value at 77 K are by Ziman's formula, which at 77 K lay 10 to 80% above the full Boltzmann equation in our tests.", "The mean free path is so short that a real crystal's resistivity would begin to saturate, below the value given. The wire is a square one along c, the best of three directions at right angles, whose walls scatter every electron diffusely. Wires in other directions may differ: in our two tests on cubic metals, they gave up to 7% more in NiAl, and about twice as much in ReO₃.", "The mean free path isn't scaled to the converged plasma energy, and its convergence with the mesh for the Fermi surface wasn't checked. With an eighth of the points on the mesh for the Fermi surface, the resistivity comes out 5% lower, and changes by up to 10% along single directions, and the wire's differs by 10%. The density of states on the mesh for the Fermi surface is 5% above the converged one, so λ is probably about as much too high. The figure that is given for the states at the Fermi level is the converged one, and not the mesh's. The phonons' own mesh wasn't refined. The phonons were calculated directly at none of the wavevectors that would double the primitive cell, so an instability there could be missed.", "The remaining notes are on the crystal's structure and ground state.", "Learned potentials relaxed some other structures of this formula and put them higher, and DFT didn't calculate them, so one may still be lower."]}, "run_times": {"this_property": ["PBEsol single point, 2 runs (6 atoms): 4 s (5×5×5 k-mesh) and 11 s (864 k-points) on 4 vCPUs (AMD EPYC).", "PBEsol relaxation (6 atoms, 7×7×7 k-mesh, 5 steps): 11 s on 4 vCPUs (AMD EPYC).", "PBEsol+SOC DFPT electron–phonon coupling with its ground state, Boltzmann resistivity and Eliashberg equations (6 atoms, 6×6×6 k-mesh, 3×3×3 q-mesh, 16×16×16 fine k- and q-mesh): 24 min on 60 vCPUs (Intel Xeon).", "Together these used 24 vCPU-hours."]}}